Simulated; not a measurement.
{"formula": "NiSO4", "space_group": "P2_1/m", "property": "refractive index and optical absorption", "method": {"name": "r²SCAN+U+rVV10 by independent particles, moved to HSE06's gap, without excitons, local fields, phonons or spin–orbit coupling", "program": "dft", "known_error": "We have no test on magnets, and in our tests on 54 other crystals with direct gaps over 1.2 eV, it missed the refractive index measured below the gap by 3% on average."}, "notes": ["In a magnet one shift for all transitions is crude, and those within an ion's own shell, which colour many such crystals, are missing. Local fields would lower the index and the absorption most for light polarised perpendicular to its layers. In our tests on four layered semiconductors, that index less the one within the layers was 0.2 to 0.6 too high, so a large birefringence may be half the real one, and a small one many times too small or of the wrong sign.", "The onsets share the error of HSE06's gap. In our tests on 44 magnetic insulators of 3d metals, HSE06 missed the measured gap, mostly an edge of absorption, by 0.7 eV on average, and was usually too wide.", "Coordinates of k are in the reciprocal axes of the conventional cell.", "The remaining notes are on the crystal's structure and ground state.", "In our tests on oxides of divalent Mn or Ni, the gap in r²SCAN with a U was mostly too narrow, by up to 1.8 eV.", "r²SCAN+U+rVV10 can choose the wrong magnetic order, or give one to a crystal that really has none."], "structure": {"cell": {"a": 4.548, "b": 6.551, "c": 4.669, "beta": 99.59}, "sites": [["Ni", "2a", 0, 0, 0], ["S", "2e", 0.3856, 0.25, 0.8233], ["O", "2e", 0.2809, 0.25, 0.1184], ["O", "2e", 0.718, 0.25, 0.857], ["O", "4f", 0.2638, 0.0602, 0.6845]], "relaxed_in": "r²SCAN+U+rVV10 (U = 2.4 eV on Ni)", "starting_structure": "a calculated one from the Open Quantum Materials Database"}, "values": {"refractive_index_at_long_wavelengths": 1.72, "electronic_permittivity": 2.94, "refractive_index_at_589_nm": 1.73, "refractive_index_at_589_nm_by_polarisation": {"nearly perpendicular to the ab plane": 1.65, "along b": 1.77, "at 7° from a": 1.78}, "birefringence_at_long_wavelengths": 0.124, "birefringence_at_589_nm": 0.134, "abbe_number": 54, "onset_of_direct_absorption_at_1_per_μm_eV": 5.31, "onset_above_band_gap_eV": 0.17, "onset_of_direct_absorption_at_10_per_μm_eV": 5.46, "direct_absorption_at_589_nm_per_μm": 0, "efficiency_of_an_ideal_solar_cell_0.5_μm_thick_by_direct_absorption_percent": 0.0}, "measured": ["Measured on NiSO4 (Cmcm): refractive index 1.695 (powder, at 589 nm, least principal value, grain immersion in white light).", "Measured on NiSO4 (Cmcm): refractive index 1.723 (powder, at 589 nm, greatest principal value, grain immersion in white light)."], "ground_state": {"method": "r²SCAN+U+rVV10", "program": "dft", "energy_above_hull_meV_per_atom": 122, "magnetic_order": "antiferromagnetic"}, "notes_on_the_results": {"notes": ["Every transition is moved up by 1.32 eV, which makes the least direct gap 5.30 eV, as in HSE06. The band gap in HSE06 is 5.13 eV, and without phonons nothing is absorbed between the two.", "The transition across r²SCAN+U+rVV10's least direct gap, at the zone-boundary point k = (0.5, 0.5, 0), is weak: its Kane energy 2|p|²/m is 0.03 eV, as a mean over polarisations. No transition at that point up to 3.0 eV higher has a mean Kane energy of 1 eV.", "Some polarisation reaches 1 per μm at 5.30 eV, and at 5.40 eV all of them do, a spread of 0.10 eV. The first polarisation lies at 8° from a and the last at 22° from c, 85° apart.", "Up to 12 eV, the mean ε₂, smoothed by 0.1 eV, has peaks of 2.1 at 6.3 eV and 0.60 at 8.0 eV.", "The remaining notes are on the crystal's structure and ground state.", "The crystal lies 122 meV per atom above another structure of this formula, a measured one (COD 2310561) in space group Cmcm."]}, "run_times": {"this_property": ["HSE06 single point with band energies (12 atoms, 45 k-points, bands at 8 k-points, spin-polarised): 19 s on 16 vCPUs (AMD EPYC).", "r²SCAN+U+rVV10 single point with independent-particle optics (12 atoms, 288 k-points, 91 bands, k·p interpolation between the k-points, spin-polarised): 73 s on 16 vCPUs (Intel Xeon).", "r²SCAN+U+rVV10 single point with independent-particle optics (12 atoms, 288 k-points, 1 k-point for the optics, 30 empty bands, spin-polarised): 30 s on 16 vCPUs (AMD EPYC).", "Together these used 33 vCPU-minutes."]}}